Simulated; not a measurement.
{"formula": "C10H15N3OS", "space_group": "P-1", "property": "Bader charges", "method": {"name": "r²SCAN+rVV10, with Bader's analysis of the density", "program": "our DFT code", "known_error": "In our tests on over 100 crystals, our DFT code's and VASP's mean charges of an element differed by 0.01 e in the median, and by about 0.3 e at most, in perchlorates, where our DFT code's match a calculation with all the electrons."}, "notes": ["Sites are numbered by element in the order of the structure's list, and are given only where an element's atoms differ by 0.05 e or more.", "A Bader charge is not an oxidation state: in a salt it's usually smaller, and in an alloy it also counts how the atoms share the space.", "Our own script averages the atoms' charges, and gives any maximum of the density on a bond between two like atoms of a non-metal or metalloid to those atoms.", "The remaining notes are on the crystal's structure and ground state.", "In a crystal of molecules, the gap in r²SCAN+rVV10 was typically 35 to 45% narrower than by G₀W₀ in our tests."], "structure": {"cell": {"a": 7.457, "b": 8.141, "c": 9.738, "alpha": 87.57, "beta": 68.09, "gamma": 85.12}, "sites": [["C", "2i", 0.0313, 0.2008, 0.0924], ["C", "2i", 0.0541, 0.3443, 0.6514], ["C", "2i", 0.1911, 0.246, 0.3882], ["C", "2i", 0.1836, 0.7578, 0.8193], ["C", "2i", 0.2172, 0.2418, 0.5361], ["C", "2i", 0.2618, 0.6071, 0.8831], ["C", "2i", 0.3191, 0.0272, 0.7263], ["C", "2i", 0.4283, 0.1588, 0.7295], ["C", "2i", 0.4861, 0.8423, 0.1643], ["C", "2i", 0.4858, 0.2869, 0.6166], ["H", "2i", 0.0536, 0.1818, 0.9766], ["H", "2i", 0.0674, 0.4733, 0.6156], ["H", "2i", 0.0877, 0.0896, 0.134], ["H", "2i", 0.0463, 0.2133, 0.4029], ["H", "2i", 0.0883, 0.6911, 0.3384], ["H", "2i", 0.0673, 0.3322, 0.7593], ["H", "2i", 0.1153, 0.3024, 0.0972], ["H", "2i", 0.2093, 0.3714, 0.3433], ["H", "2i", 0.2066, 0.7328, 0.7039], ["H", "2i", 0.1836, 0.5012, 0.8792], ["H", "2i", 0.2414, 0.6275, 0.9982], ["H", "2i", 0.2985, 0.1623, 0.3092], ["H", "2i", 0.3554, 0.8949, 0.8978], ["H", "2i", 0.4157, 0.5771, 0.8211], ["H", "2i", 0.4256, 0.41, 0.4543], ["O", "2i", 0.3881, 0.6192, 0.3883], ["N", "2i", 0.2974, 0.8975, 0.8173], ["N", "2i", 0.4052, 0.2998, 0.5122], ["N", "2i", 0.4166, 0.8451, 0.0756], ["S", "2i", 0.2148, 0.0235, 0.5938]], "relaxed_in": "r²SCAN+rVV10", "starting_structure": "a measured one from the Crystallography Open Database"}, "values": {"mean_charges_e": {"C": 0.36, "H": 0.09, "O": -1.26, "N": -1.3, "S": 0.15}, "charges_of_unlike_sites_e": {"C1": -0.03, "C2": -0.03, "C3": -0.03, "C4": 0.38, "C5": 0.35, "C6": -0.02, "C7": 0.44, "C8": 0.12, "C9": 0.92, "C10": 1.48, "H1": 0.01, "H2": 0.03, "H3": 0.04, "H4": 0.04, "H5": 0.07, "H6": 0.01, "H7": 0.02, "H8": 0.05, "H9": 0.03, "H10": 0.01, "H11": 0.03, "H12": 0.04, "H13": 0.5, "H14": 0.04, "H15": 0.49, "N1": -1.29, "N2": -1.27, "N3": -1.33}, "mean_basin_volumes_Å3": {"C": 8.4, "H": 6.2, "O": 17.6, "N": 15.9, "S": 23.7}}, "ground_state": {"method": "r²SCAN+rVV10", "program": "our DFT code", "energy_above_hull_meV_per_atom": 161, "magnetic_order": "none"}, "notes_on_the_results": {"notes": ["The basins leave out 3% of the cell, where the density is under 0.001 electrons per bohr³.", "The remaining notes are on the crystal's structure and ground state.", "Its volume ends 7% smaller than in the measured structure from which it began. The calculation leaves out thermal and zero-point expansion."]}, "run_times": {"this_property": ["Our DFT code, r²SCAN+rVV10 single point with Bader charges (60 atoms, 80 k-points): 30 s on 16 vCPUs (AMD EPYC)."]}}